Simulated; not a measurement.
{"formula": "AlNbO4", "space_group": "Pbcn", "property": "large polarons", "method": {"name": "r²SCAN, by Fröhlich's model and Feynman's solution of it, from the band masses, the Born charges and the vibrations at Γ", "program": "dft", "known_error": "In our tests on six simple semiconductors and halides, the electrons' coupling lay within 20% of the value that follows from measurements in five (listed by Devreese, arXiv:cond-mat/0004497) and was half of it in CuCl (whose measured phonon we took from memory), and holes, edges of d or f bands and compounds of Pb, Bi or Po weren't tested."}, "notes": ["Masses are in electron masses, at the polar phonons' energy from each band edge, and α is the Fröhlich coupling. The model leaves out short-range forces, which can trap a carrier whatever its α.", "Here k is in the reciprocal vectors of the cell that is given.", "The remaining notes are on the crystal's structure and ground state.", "In a wide-gap oxide of Ti, V, Nb, Ta, Mo or W, the gap in r²SCAN is typically 0 to 15% below the measured edge of absorption, by our tests."], "caution": "Some of these results are doubtful; see the notes after them.", "structure": {"cell": {"a": 4.478, "b": 11.299, "c": 4.759}, "sites": [["Al", "4c", 0, 0.0662, 0.25], ["Nb", "4c", 0, 0.3331, 0.25], ["O", "8d", 0.2266, 0.1869, 0.0806], ["O", "8d", 0.2324, 0.0572, 0.5773]], "relaxed_in": "r²SCAN", "starting_structure": "a guess, made by putting other elements into another crystal's structure, and relaxing or resizing it with learned potentials"}, "values": {"electron_frohlich_coupling": null, "electron_polaron_binding_meV": null, "electron_polaron_mass_m_e": null, "hole_frohlich_coupling": 3.42, "hole_polaron_binding_meV": 299, "hole_polaron_mass_m_e": 5.0, "mean_longitudinal_polar_phonon_meV": 83}, "ground_state": {"method": "r²SCAN", "program": "dft", "energy_above_hull_meV_per_atom": 17, "magnetic_order": "none"}, "notes_on_the_results": {"notes": ["ε∞ is 5.02 and ε₀ is 78.0, and 1/ε∞ − 1/ε₀, as a mean over directions, is 0.184. The longitudinal polar modes that screen most lie between 35 and 106 meV. One mean stands for them only roughly.", "Electrons, at Γ: the conductivity mass is 1.1, and α uses ⟨√m⟩² = 1.1. Summed over the polar modes, α is 2.55, and with a mean phonon of 83 meV the length √(ħ/2mω) is 6.4 Å. The polaron is bound by 221 meV, and its mass is 1.9. None of these numbers for the electrons counts as a value, since in r²SCAN another valley at a point near k = (0, 0, 0.43), or a flat stretch of the band, lies within 0.05 eV of their edge, and the model leaves that out.", "Holes, at a point near k = (0.4, 0, 0): the conductivity mass is 2.2, and α uses ⟨√m⟩² = 2.0. Summed over the polar modes, α is 3.42, and with a mean phonon of 83 meV the length √(ħ/2mω) is 4.8 Å. The polaron is bound by 299 meV, and its mass is 5.0. So heavy a carrier, with so short a length, may really be a small polaron, which this model doesn't describe. The band is no ellipsoid, and by a rough estimate its warping could change the polaron's mass by a tenth to a fifth. Another valley at a point near k = (0, 0.2, 0), 0.11 eV further from the gap, is left out.", "Each band within 0.12 eV of an edge is calculated out to 0.4 Å⁻¹ from it, and interpolated smoothly between the calculated directions. The conductivity mass is from the carriers' mean squared speed in those bands, by Boltzmann's weights. Their kT is set to two fifths of the phonons' energy, so that a parabolic band's current would be carried at that energy.", "For the coupling and the range of masses, a band is taken as a parabola in each direction, which understates α and the polaron's mass where it flattens further out. Where it doesn't reach the phonons' energy, the parabola is fitted where it comes nearest to that, and is rough. In the coupling, a split-off band counts by its Boltzmann factor at 300 K, or is left out if it's over 0.04 eV away and flat in some direction. A polaron's mass is the conductivity mass times the factor that Feynman's whole solution gives for the ellipsoid that best fits its band.", "The remaining notes are on the crystal's structure and ground state.", "The crystal lies 17 meV per atom above another structure of this formula, one from the Materials Project in space group C2/m."]}, "run_times": {"this_property": ["r²SCAN DFPT Γ-point phonons, permittivity and Born charges with their ground state (24 atoms, 40 k-points, further k-points of its own for the field's response): 37 s on 16 vCPUs (AMD EPYC).", "r²SCAN DFPT Γ-point phonons with their ground state (24 atoms, 168 k-points): 82 s on 16 vCPUs (AMD EPYC).", "r²SCAN single point with band energies, 2 runs (24 atoms, 40 k-points): 7 s (bands at 56 k-points) and 11 s (bands at 98 k-points) on 16 vCPUs (AMD EPYC).", "r²SCAN single point with band energies, 4 runs (24 atoms, 40 k-points, bands at 8 k-points): 10 to 11 s each on 4 vCPUs (AMD EPYC), summing to 42 s.", "r²SCAN single point with band energies (24 atoms, 40 k-points, bands at 169 k-points): 73 s on 4 vCPUs (Intel Xeon).", "Together these used 44 vCPU-minutes."]}}